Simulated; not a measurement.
{"step": "HF* → F* + H*", "face": "hexagonal MoSi₂(10-11)", "about": "Part of a network of reactions for the thermal atomic layer deposition of MoSi2 on itself. The slab was cut from the crystal at rev-vdW-DF2's lattice (a = 4.612, c = 6.600 Å), and is 6.8 Å thick, with its lowest 45% of atoms held and Si outermost. In rev-vdW-DF2 it had the lowest surface energy, by only 0.7%, of 24 endings of 6 low-index faces that aren't polar, each in its smallest cell, at chemical potentials midway between those of the film's equilibria with its two neighbouring solids. In rev-vdW-DF2's tests of this slab with Cl, CO and an adatom, a finer k-mesh than the energies' moved an energy of adsorption by up to 0.02 eV (1.5%), a wider cell (where the site was the same) by 0.02 eV (1.3%), and more held layers by 0.03 eV (2.0%), where the percentages are of those energies' mean size. The solid MoSi2 of a cycle's reactions is the usual form, against which this one's static energy is +0.028 eV an atom in rev-vdW-DF2. The film is taken to be this form of the crystal, though it may grow in another, or be amorphous.", "method": "Plane-wave PAW DFT in our DFT code. rev-vdW-DF2 made the structures and vibrations, from starts that learned potentials proposed, and r²SCAN+rVV10, optB88-vdW and RPBE are single points on those structures. optB88-vdW is close kin to rev-vdW-DF2, so their agreement shows little, and RPBE has no dispersion, so it binds large fragments too weakly. A star marks what is adsorbed. Each fragment is alone in its cell on a clean face, where a film that grows is crowded and rough. Energies are electronic, with no zero-point energy unless they say so. The slab is Mo18Si42, with its lowest 27 atoms held, in a cell of 1.07 nm² by 22.5 Å, with a dipole correction. Its k-mesh is 2×2 shifted for structures and 3×3 for energies, which are extrapolated from a Gaussian smearing of 0.2 eV. Each energy had a search for lower electronic states. rev-vdW-DF2's also tested for a magnet, and the other methods have spin only where it found one. Wavenumbers are with the slab held still, so by the reduced mass the stretch of a bond to one of its atoms is too low, by up to about half where that atom is much the lighter. Reactants and products are each at their lowest found, and apart, from runs that aren't among those timed here. Free molecules and solids were relaxed in rev-vdW-DF2 too, in cells and meshes of their own, and each method has one cutoff for them and the slab. Atoms count as bonded within 1.22 times the sum of their covalent radii plus 0.1 Å, and hollows of different stacking aren't told apart.", "search": "The learned potential PET-MAD began 18 scans and 40 guesses with the bonds half made, and refined the lowest, which it also tried at 24 other places. Another learned potential climbed from 32 copies of the lowest tops. DFT tried 3 of the lowest paths, and a lower one may exist. Moves between sites and conformers are taken to be faster than the step. One calculator jumped between all these structures, which is the likely cause of any warning on its trajectory's energy.", "known_errors": ["Against 15 barriers of small molecules on Ru, Rh, Ir and NiAl, derived from measurements (three are those of functionals that match molecular beams, one of them RPBE), the mean absolute error was 0.41 eV (46% of the mean size) in rev-vdW-DF2, 0.50 (55%) in r²SCAN+rVV10, 0.35 (39%) in optB88-vdW and 0.16 (18%) in RPBE. On average rev-vdW-DF2 put the 7 from the gas 0.56 eV (77%) too low, the 5 splittings on the surface 0.29 eV (31%) too low and the 3 recombinations 0.28 eV (22%) too high. In rev-vdW-DF2, 29 differences between them of over 0.2 eV (0.87 on average) were 58% off, and 86% had the right sign. So rev-vdW-DF2 missed our pass mark (0.2 eV and 25%, with differences under 50% off and 85% right in sign). RPBE met it. Trends between faces are barely tested. No measured case had a halogen, a precursor or a large ligand, or was on Mo or a silicide.", "A random 162 steps were searched again on PET-MAD alone, about three times as hard and from another seed. In rev-vdW-DF2 its top was over 0.1 eV lower (about 14% of a typical barrier) in 24, and that much higher in 11. Only 10 of the lower ones were converged saddles that lead to the products, and those were at most 0.5 eV lower.", "As a test of the program alone, VASP made r²SCAN+rVV10 single points on the same structures for 1099 steps of smaller fragments without spin. Its barriers differed from our DFT code's by a mean 0.004 eV (0.6% of their mean size), and by at most 0.03."], "outcome": "The top is a saddle that was converged on DFT's forces, with a negative curvature along its mode. DFT relaxations from its two sides gave the structures before and after it. Those could stop at 0.05 eV/Å, so either may be a shelf and no true minimum.", "top_above_the_reactants_eV": {"rev-vdW-DF2": 0.37, "r²SCAN+rVV10": 0.33, "optB88-vdW": 0.41, "RPBE": 0.52, "range": "0.19 eV, 47% of their mean size (0.08 eV without RPBE)"}, "top_above_the_free_molecule_eV": {"rev-vdW-DF2": 0.13, "r²SCAN+rVV10": 0.07, "optB88-vdW": 0.15, "RPBE": 0.45, "range": "0.38 eV, 190% of their mean size (0.08 eV without RPBE)", "signs": "agree"}, "reaction_energy_eV": {"rev-vdW-DF2": -1.44, "r²SCAN+rVV10": -1.65, "optB88-vdW": -1.5, "RPBE": -1.22, "range": "0.43 eV, 30% of their mean size (0.21 eV without RPBE)", "signs": "agree"}, "rates": {"about": "By transition-state theory, at kT/h over the highest in free energy of the top and the two sides, with no tunnelling, diffusion or count of equivalent paths. Where two fragments meet, a constant is per site, and is to be multiplied by both coverages. The adsorbate's atoms vibrate harmonically on a rigid slab, with imaginary modes and those under 50 cm⁻¹ raised to that, which understates the entropy of what is loosely bound.", "°C": [200, 300, 400], "forward": {"rev-vdW-DF2_zero_point_change_to_the_top_eV": -0.11, "rev-vdW-DF2_prefactor_over_the_top_at_300_°C_per_s": "2.1e+11", "log10_rate_constant_per_s": {"rev-vdW-DF2": [8.7, 9.1, 9.4], "r²SCAN+rVV10": [9.0, 9.4, 9.7], "optB88-vdW": [8.2, 8.7, 9.1], "RPBE": [7.0, 7.7, 8.2], "range": [2.0, 1.7, 1.5], "range_without_RPBE": [0.8, 0.7, 0.6]}}, "backward": {"rev-vdW-DF2_zero_point_change_to_the_top_eV": -0.07, "rev-vdW-DF2_prefactor_over_the_top_at_300_°C_per_s": "1.0e+13", "log10_rate_constant_per_s": {"rev-vdW-DF2": [-5.5, -2.2, 0.1], "r²SCAN+rVV10": [-7.4, -3.8, -1.2], "optB88-vdW": [-6.6, -3.1, -0.7], "RPBE": [-4.8, -1.7, 0.6], "range": [2.6, 2.1, 1.8], "range_without_RPBE": [1.9, 1.6, 1.3]}}, "from_the_gas": {"about": "Of an ideal gas that is trapped at every collision, and then either leaves or takes this step, on 15 sites a nm².", "collisions_per_site_and_s_at_10_Pa": [18000.0, 16000.0, 15000.0], "log10_chance_per_collision": {"rev-vdW-DF2": [-2.9, -2.8, -2.7], "r²SCAN+rVV10": [-2.3, -2.3, -2.3], "optB88-vdW": [-3.1, -3.0, -2.8], "RPBE": [-6.3, -5.6, -5.1], "range": [4.0, 3.3, 2.8], "range_without_RPBE": [0.8, 0.7, 0.5]}}}, "in_rev-vdW-DF2": {"apart": {"HF*": "no bond to the slab", "F*": "F to 1 Si", "H*": "H to 1 Mo and 1 Si"}, "along_the_path": {"before": {"eV_against_the_top_on_the_structures_mesh": -0.36, "parting_F1–H2_Å": 0.95, "bonded": "no bond to the slab"}, "top": {"eV_against_the_top_on_the_structures_mesh": 0.0, "parting_F1–H2_Å": 1.13, "bonded": "F to 1 Si"}, "after": {"eV_against_the_top_on_the_structures_mesh": -1.61, "parting_F1–H2_Å": 2.58, "bonded": "F to 1 Si; H to 1 Mo and 1 Si"}}, "at_the_top": {"bonds_to_the_slab_Å": {"F1–Si(s)": [1.95]}, "own_bonds_Å": {"F1–H2": 1.13}, "bader_charge_e": -0.37, "bader_charges_e": {"F1": -0.77, "H2": 0.4}, "work_function_eV": {"clean": 5.07, "with_it": 5.08}, "largest_move_of_a_slab_atom_Å": 0.11, "wavenumbers_cm-1": "620i 100 227 490 604 1156", "structure_Å": "F1 0.00 0.00 1.27; H2 -0.77 0.74 0.90; Si(s) 0.28 -0.49 -0.59"}}, "notes": ["No barrier was sought between the gas and its adsorbed state."], "run_times": ["a search for a fragment's poses with the learned potential PET-MAD (62 atoms): 146 s on 16 vCPUs (Intel Xeon).", "a search for a step's saddles with the learned potential PET-MAD (62 atoms): 660 s on 16 vCPUs (AMD EPYC).", "rev-vdW-DF2 search for a saddle and its ends in our DFT code, with the learned potential PET-MAD choosing the steps (62 atoms): 571 s on 16 vCPUs (Intel Xeon).", "rev-vdW-DF2 relaxation of a slab in our DFT code (60 atoms): 35 s on 16 vCPUs (Intel Xeon).", "rev-vdW-DF2 single point on a slab in our DFT code, with a search for lower electronic states, 3 runs (60 to 62 atoms): 17 to 343 s each on 16 vCPUs (AMD EPYC, Intel Xeon).", "r²SCAN+rVV10 single point on a slab in our DFT code, with a search for lower electronic states, 2 runs (60 to 62 atoms): 61 to 83 s each on 16 vCPUs (AMD EPYC, Intel Xeon).", "optB88-vdW single point on a slab in our DFT code, with a search for lower electronic states, 2 runs (60 to 62 atoms): 51 to 101 s each on 16 vCPUs (Intel Xeon).", "RPBE single point on a slab in our DFT code, with a search for lower electronic states, 2 runs (60 to 62 atoms): 33 to 34 s each on 16 vCPUs (AMD EPYC, Intel Xeon).", "searches for saddles and their ends with a learned potential, and not DFT (62 atoms): 30 s on one shared H100.", "rev-vdW-DF2 force constants of an adsorbate by finite differences in our DFT code (62 atoms): 175 s on 16 vCPUs (Intel Xeon)."]}